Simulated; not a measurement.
{"formula": "LaTeS", "space_group": "P4/nmm", "property": "electric field gradients and quadrupole couplings", "method": {"name": "r²SCAN+rVV10", "program": "dft", "known_error": "In our tests on 74 crystals, 83 quadrupole couplings of various elements lay typically 10% from the measured ones, and within 25% four times in five, though small ones can be far off."}, "notes": ["The gradients are for atoms at rest. Vzz is the tensor's principal value of largest size. A coupling is the size of eQVzz/h, for the isotope's tabulated quadrupole moment Q (Stone, IAEA, INDC(NDS)-0833, 2021).", "Spin–orbit coupling is left out, which can move the gradients at and beside Te. In our tests it moved some heavy elements' by next to nothing, and Bi's in Bi₂Se₃ by over half."], "caution": "Some of these results are doubtful; see the notes after them.", "structure": {"origin_choice": 2, "cell": {"a": 4.333, "c": 8.63}, "sites": [["La", "2c", 0.25, 0.25, 0.3023], ["Te", "2a", 0.75, 0.25, 0], ["S", "2c", 0.25, 0.25, 0.6334]], "relaxed_in": "r²SCAN+rVV10", "starting_structure": "a calculated one from the Alexandria database"}, "values": {"sites": {"La": {"Vzz_1e21_V_per_m2": -6.08, "asymmetry": 0.0, "Vzz_axis": "along c (towards a neighbouring S)", "isotope": "139La", "quadrupole_coupling_size_MHz": 30.3, "highest_NQR_line_MHz": 6.49}, "Te": {"Vzz_1e21_V_per_m2": -31.9, "asymmetry": 0.0}, "S": {"Vzz_1e21_V_per_m2": -3.84, "asymmetry": 0.0, "isotope": "33S", "quadrupole_coupling_size_MHz": 6.45, "highest_NQR_line_MHz": 3.22}}}, "ground_state": {"method": "r²SCAN+rVV10", "program": "dft", "energy_above_hull_meV_per_atom": 64, "magnetic_order": "none"}, "notes_on_the_results": {"notes": ["At Te and S, a coarser mesh of k-points may change the gradient by up to a quarter, or by 0.04 × 10²¹ V/m² where it is small."]}, "run_times": {"this_property": ["r²SCAN+rVV10 single point with electric field gradients (6 atoms, 2,400 k-points): 12 s on 16 vCPUs (AMD EPYC).", "r²SCAN+rVV10 single point with electric field gradients (6 atoms, 1,152 k-points): 22 s on 4 vCPUs (Intel Xeon).", "Together these used 4.7 vCPU-minutes."]}}